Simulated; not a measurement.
{"formula": "PbIn2S4", "space_group": "Pnma", "property": "surface energy and band edges", "of": {"face": "(1 0 0)", "termination": "S, with In at 0.38 Å beneath it as cut"}, "method": {"name": "r²SCAN on a slab, with HSE06 for the band edges that are marked so", "program": "dft", "known_error": "In our tests on ten faces, ionisation energies were on average 0.4 eV off in HSE06 and 0.8 in r²SCAN, and up to 1.1 and 1.7 too low (MgO), and seven faces' affinities 0.3 and 0.4 eV off on average, and up to 0.9 and 1.2; the surface energy is untested."}, "notes": ["The band edges are the crystal's own, and leave out the face's states in the gap.", "The slab is bare and stoichiometric. A learned potential (PET-OMat) chose its cut and starting positions, from which r²SCAN relaxed it, with its middle held. A reconstruction may have been missed.", "The remaining notes are on the crystal's structure and ground state.", "With spin–orbit coupling a gap in r²SCAN is usually too narrow, so it needn't be nearer the real one than the gap without."], "caution": "Some of these results are doubtful; see the notes after them.", "values": {"surface_energy_J_per_m2": 0.4, "ionisation_energy_eV": 6.67, "electron_affinity_eV": 4.93, "ionisation_energy_hse06_eV": 6.95, "electron_affinity_hse06_eV": 4.81, "gap_at_face_eV": 1.48, "filled_surface_states_above_valence_top_eV": 0.26, "tensile_surface_stress_averaged_over_directions_N_per_m": 0.2, "outer_atoms_move_out_from_slab_middle_A": {"S": 0.3}}, "structure": {"cell": {"a": 11.902, "b": 3.867, "c": 13.746}, "sites": [["Pb", "4c", 0.2541, 0.25, 0.1621], ["In", "4c", 0.0689, 0.25, 0.3872], ["In", "4c", 0.0802, 0.25, 0.9018], ["S", "4c", 0.0882, 0.25, 0.5724], ["S", "4c", 0.2946, 0.25, 0.8363], ["S", "4c", 0.3768, 0.25, 0.528], ["S", "4c", 0.4629, 0.25, 0.2807]], "relaxed_in": "r²SCAN", "starting_structure": "a measured one from the Crystallography Open Database", "slab": {"atoms": 56, "thickness_A": 23.8, "surface_cell": {"a": 3.87, "b": 13.75, "gamma": 90.0}}}, "ground_state": {"method": "r²SCAN", "program": "dft", "energy_above_hull_meV_per_atom": 0, "magnetic_order": "none"}, "notes_on_the_results": {"notes": ["Relaxing forms new In–S bonds of 2.59 Å in place of severed ones.", "It moves In atoms by up to 1.4 Å, so the values are of a face that has rearranged, and may no longer end as it was cut.", "The surface stress isn't converged with thickness: a thinner slab gives -0.1 N/m.", "The cut breaks 15.1 In–S (2.61 to 2.75 Å) bonds per nm², besides 3.8 Pb–S (3.56 Å) contacts, for the two new faces together.", "The values leave out spin–orbit coupling, which takes the crystal's gap from 1.73 to 1.61 eV, and can move both band edges.", "Another cut of this face gives 0.4 J/m².", "The remaining notes are on the crystal's structure and ground state.", "The crystal's relaxation moved far from the starting structure.", "Learned potentials relaxed some other structures of this formula and put them higher, and DFT didn't calculate them, so one may still be lower.", "Spin–orbit coupling narrows the gap in r²SCAN little, if at all. In our tests on such compounds of Pb, Bi or Po, that gap was typically 20 to 30% narrower than HSE06's, which may itself be too wide."]}, "run_times": {"this_property": ["The learned potential PET-OMat, first guess at the structure, which DFT may not use (28 atoms): 10 s on 4 vCPUs (AMD EPYC).", "The learned potential PET-OMat, screening and relaxations of candidate slabs, 3 runs (at most 128 atoms): from 60 s (1 face) to 9.1 min (13 faces) on 16 vCPUs, summing to 12 min.", "r²SCAN relaxation in a fixed cell, 9 runs (cell with vacuum): from 13 s (28 atoms, 10 k-points, 7 steps) to 4.4 min (112 atoms, 3 k-points, 12 steps) on 16 vCPUs, summing to 10 min.", "r²SCAN single point, 9 runs (28 atoms): from 19 s (4 k-points, cell with vacuum) to 78 s (12 k-points, cell with vacuum) on 4 vCPUs (Intel Xeon), summing to 7.1 min.", "r²SCAN single point, 13 runs: from 11 s (56 atoms, 18 k-points) to 13 min (168 atoms, 21 k-points, cell with vacuum) on 16 vCPUs, summing to 29 min.", "r²SCAN single point with band energies, 4 runs (12 k-points, cell with vacuum): from 40 s (56 atoms, bands at 21 k-points) to 1.9 min (84 atoms, bands at 15 k-points) on 16 vCPUs (AMD EPYC), summing to 4.5 min.", "r²SCAN single point with band energies, 2 runs (28 atoms, bands at 1 k-point): 26 s (12 k-points) and 34 s (24 k-points) on 4 vCPUs (Intel Xeon).", "HSE06 single point with band energies (28 atoms, 24 k-points, bands at 7 k-points): 53 s on 32 vCPUs (Intel Xeon).", "HSE06 single point, 4 runs (cell with vacuum): from 27 s (28 atoms, 4 k-points) to 85 s (56 atoms, 4 k-points) on 16 vCPUs (AMD EPYC), summing to 3.7 min.", "Together these used 17 vCPU-hours.", "These runs were for 5 cuts of its faces together."]}}